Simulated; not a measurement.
{"formula": "BaNiZn", "space_group": "Pnma", "property": "orbital make-up of the electronic states", "method": {"name": "r²SCAN, with Löwdin's projections of the states", "program": "our DFT code", "known_error": "In our tests on 61 crystals, our DFT code and VASP agreed within 0.05 eV on a centre and 1 point on a share nine times in ten, but another choice of orbitals often changes a share by 10 to 60% of itself, and typically moves a centre by 0.1 eV, or by 0.3 for an early metal's d and 0.7 for a metal's p."}, "notes": ["Our DFT code projects the states on free atoms' orbitals, made orthogonal by Löwdin's method, and our own script averages over energy, so counts and shares are approximate.", "A shell's centre is the mean energy of the middle 80% of its filled states, over all its element's atoms, and its marks are the means around their 10% and 90% points. Its count includes its share of the bonds, so a formally empty shell has one too.", "In our tests against measurement (in arXiv:1505.05245 and arXiv:2007.11150), r²SCAN put the d states of Zn and Cd 1.6 to 3.2 eV too high.", "Energies are from the Fermi level, and states are counted down to −12 eV, or −17 for Ba 5p and Zn 3d. A shell may have gaps between its marks, so its centre is a mean and needn't be a level. Weight in a distant band can pull a mark far out, and the centre too.", "Densities of states are of both spins, and are converged to about 5%, except beside narrow peaks and in dips. Those at the Fermi level are averaged over about 0.1 eV, so beside a steep edge they take in its tail.", "The rest of the states lies in shells that aren't named, such as most elements' outer s, or in no orbital, as between the atoms. Most metals' empty p shells aren't projected on, so their neighbours' counts and shares take in part of that weight.", "The empty d shell of Ba is projected on for the shares, and not for the counts.", "The d shell of Ba is wide enough to take in part of the neighbours' states, so its weight at the Fermi level can be too high.", "These states are calculated without spin–orbit coupling, which would split Ba 5p."], "caution": "The crystal's structure or ground state is in some doubt; see the notes after the results.", "values": {"filled_shells": {"Ba 5p": {"electrons_per_atom": 6.0, "centre_eV": -14.06, "lower_mark_eV": -14.3, "upper_mark_eV": -13.9}, "Ni 3d": {"electrons_per_atom": 9.1, "centre_eV": -1.47, "lower_mark_eV": -2.4, "upper_mark_eV": -0.7}, "Zn 3d": {"electrons_per_atom": 10.0, "centre_eV": -7.19, "lower_mark_eV": -7.3, "upper_mark_eV": -7.1}}, "states_at_the_fermi_level_per_eV_per_atom": 0.39, "mean_states_per_eV_per_atom_in_ranges_from_the_fermi_level": {"−1.5 to 0 eV": 1.43, "−0.3 to 0 eV": 0.68, "0 to 0.3 eV": 0.52, "0 to 1.5 eV": 0.79}, "shares_at_the_fermi_level_percent": {"Ba 5d": 35, "Ni 3d": 27, "the rest": 38}, "states_at_the_fermi_level_per_eV_per_atom_of_its_element": {"Ba 5d": 0.41, "Ni 3d": 0.32, "Zn 3d": 0.005}}, "structure": {"cell": {"a": 8.251, "b": 4.193, "c": 9.249}, "sites": [["Ba", "4c", 0.0069, 0.25, 0.2092], ["Ni", "4c", 0.4143, 0.25, 0.9868], ["Zn", "4c", 0.2035, 0.25, 0.5439]], "relaxed_in": "r²SCAN", "starting_structure": "a guess, made by putting other elements into a known structure and scaling its cell"}, "ground_state": {"method": "r²SCAN", "program": "our DFT code", "energy_above_hull_meV_per_atom": 102, "magnetic_order": "none"}, "notes_on_the_results": {"notes": ["Within 1.5 eV of the Fermi level the density of states, per eV and atom and averaged over about 0.1 eV, is highest (2.66) at −1.35 eV. It stays above half of that from −2.12 to −0.83 eV, which reaches beyond those 1.5 eV. Within 1.5 eV of the Fermi level it is lowest (0.38) at −0.05 eV.", "The remaining notes are on the crystal's structure and ground state.", "The crystal's relaxation moved far from the starting structure."]}, "run_times": {"this_property": ["Our DFT code, r²SCAN single point with density of states, 2 runs (12 atoms, 180 k-points, 896-point k-mesh for the density of states): 70 to 78 s each on 16 vCPUs (Intel Xeon).", "Of these, the runs added for the analysis of the shells (methods run: r²SCAN) used 19 vCPU-minutes.", "Of these, the runs added for the analysis of the Fermi level (methods run: r²SCAN) used 21 vCPU-minutes.", "A calculation may also rest on runs that weren't added for it."]}}